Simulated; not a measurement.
{"material": "amorphous Si₀.₇Sc₀.₃O₁.₈₅ on 4H-SiC", "family": "amorphous insulators on GaN and silicon carbide", "design": {"channel": "4H-SiC", "host": "Si", "guest": "Sc", "share": 0.3, "nitrogen": 0}, "what": "one periodic stack of amorphous Si₀.₇Sc₀.₃O₁.₈₅ and 4H-SiC(0001), with two interfaces", "formula": "Sc12C120H24O86Si148", "method": "Quenched from the melt with the learned potential PET-MAD, and partly relaxed in r²SCAN with the channel's inner planes held. The barriers use this stack's line-up, HSE06 edges for the channel, and dielectric-dependent PBE0 edges for the vibrating glass. The channel is two mirrored halves, whose backs are capped with hydrogen and face each other across a gap.", "check_against_measurements": {"summary": "Barriers for holes were compared with 18 photoemission values from three groups, mostly of simple oxides on GaN. A change of insulator within one group's values was 0.63 eV off, against 1.03 eV for predicting no change, but among the metal oxides alone it was hardly better than predicting no change. Barriers for electrons failed the same check (1.6 eV off, no better than no change), and oxynitrides, the interface's own dipole and the other properties are unchecked.", "properties": {"barrier for holes": {"bar": "missed, with an error in a change of 0.63 eV, where 0.5 was allowed and predicting no change gives 1.03", "least_change_taken_as_resolved": "0.65 eV"}}, "failed": {"barrier for electrons": "an error in a change of 1.63 eV, against a bar of 0.50 and 1.60 for predicting no change"}}, "known_limit": "Against 12 measured cases on GaN and SiC, ten of this method's conduction edges were within about 0.8 eV, as often high as low. MgO's was about 3 eV too low, and that of an oxide of Al and Ti 1.5 eV too high. So a change in the barrier for electrons between insulators was no better than predicting none.", "caveats": ["By our own rule, a cell is partly crystallised if its cations' strongest Bragg peak is over half a perfect crystal's. Glassy ones have 0.15 to 0.4 of it, and some lie between.", "The hybrid's gaps of these glasses can miss those of real films by about 2 eV either way. Silica's is 9.9 eV against a measured 8.9 (Afanas'ev and Stesmans, 2000), and MgO's barriers on GaN are 2.3 eV for holes and 0.1 for electrons, against a measured 1.2 and 2.8 (Supardan and colleagues, 2019)."], "against_photoemission": "This very pair wasn't compared. In the check's SiO₂ on 4H-SiC, the insulator's conduction edge over the channel's valence edge is 0.13 eV above one group's measured value, and the barrier for holes is 0.88 eV above one group's measured value. This design may miss by another amount.", "quench_ps": 13.8, "partly_crystallised": false, "strongest_bragg_peak_of_the_cations": 0.241, "barriers_ev": {"electrons": 1.975, "holes": 3.142}, "r2scan_gap_at_one_k_point_ev": 2.879, "largest_force_left_ev_angstrom": 0.122, "structure_from_learned_potential": {"lattice_angstrom": [[9.228, 5.328, 0.0], [-9.228, 5.328, 0.0], [0.0, 0.0, 46.611]], "sites_fractional": [["Si", 0.0047, 0.5066, 0.5885], ["Si", 0.1694, 0.838, 0.5864], ["Si", 0.0095, 0.0056, 0.5882], ["Si", 0.1733, 0.3341, 0.5883], ["Si", 0.3324, 0.6711, 0.5862], ["Si", 0.3321, 0.17, 0.5843], ["Si", 0.5056, 0.5074, 0.5873], ["Si", 0.6683, 0.8357, 0.5892], ["Si", 0.5, 0.0052, 0.5895], ["Si", 0.6657, 0.3379, 0.5903], ["Si", 0.8354, 0.6714, 0.588], ["Si", 0.842, 0.175, 0.5916], ["C", 0.1675, 0.67, 0.5732], ["C", 0.3355, 0.0031, 0.5734], ["C", 0.1674, 0.1705, 0.5721], ["C", 0.336, 0.5047, 0.5749], ["C", 0.5014, 0.8381, 0.5753], ["C", 0.5032, 0.3383, 0.5742], ["C", 0.6705, 0.6723, 0.5737], ["C", 0.8375, 0.0051, 0.577], ["C", 0.6715, 0.1721, 0.5772], ["C", 0.8345, 0.5013, 0.5758], ["C", 0.0021, 0.8363, 0.5744], ["C", 0.0056, 0.3388, 0.5762], ["Si", 0.1665, 0.6668, 0.5332], ["Si", 0.3337, 0.0001, 0.5334], ["Si", 0.1661, 0.1672, 0.5329], ["Si", 0.3335, 0.5005, 0.534], ["Si", 0.5003, 0.8344, 0.5343], ["Si", 0.5014, 0.3346, 0.5338], ["Si", 0.6675, 0.6679, 0.5338], ["Si", 0.834, 0.0013, 0.5351], ["Si", 0.668, 0.1679, 0.5352], ["Si", 0.8331, 0.4995, 0.5346], ["Si", 0.0001, 0.834, 0.5339], ["Si", 0.0006, 0.3338, 0.5347], ["C", 0.1667, 0.5, 0.5205], ["C", 0.3333, 0.8333, 0.5205], ["C", 0.1667, 1.0, 0.5205], ["C", 0.3333, 0.3333, 0.5205], ["C", 0.5, 0.6667, 0.5205], ["C", 0.5, 0.1667, 0.5205], ["C", 0.6667, 0.5, 0.5205], ["C", 0.8333, 0.8333, 0.5205], ["C", 0.6667, 1.0, 0.5205], ["C", 0.8333, 0.3333, 0.5205], ["C", 0.0, 0.6667, 0.5205], ["C", 0.0, 0.1667, 0.5205], ["Si", 0.1667, 0.5, 0.4799], ["Si", 0.3333, 0.8333, 0.4799], ["Si", 0.1667, 1.0, 0.4799], ["Si", 0.3333, 0.3333, 0.4799], ["Si", 0.5, 0.6667, 0.4799], ["Si", 0.5, 0.1667, 0.4799], ["Si", 0.6667, 0.5, 0.4799], ["Si", 0.8333, 0.8333, 0.4799], ["Si", 0.6667, 1.0, 0.4799], ["Si", 0.8333, 0.3333, 0.4799], ["Si", 0.0, 0.6667, 0.4799], ["Si", 0.0, 0.1667, 0.4799], ["C", 0.1667, 0.6667, 0.4664], ["C", 0.3333, 0.0, 0.4664], ["C", 0.1667, 0.1667, 0.4664], ["C", 0.3333, 0.5, 0.4664], ["C", 0.5, 0.8333, 0.4664], ["C", 0.5, 0.3333, 0.4664], ["C", 0.6667, 0.6667, 0.4664], ["C", 0.8333, 0.0, 0.4664], ["C", 0.6667, 0.1667, 0.4664], ["C", 0.8333, 0.5, 0.4664], ["C", 0.0, 0.8333, 0.4664], ["C", 0.0, 0.3333, 0.4664], ["Si", 0.1667, 0.6667, 0.4259], ["Si", 0.3333, 0.0, 0.4259], ["Si", 0.1667, 0.1667, 0.4259], ["Si", 0.3333, 0.5, 0.4259], ["Si", 0.5, 0.8333, 0.4259], ["Si", 0.5, 0.3333, 0.4259], ["Si", 0.6667, 0.6667, 0.4259], ["Si", 0.8333, 0.0, 0.4259], ["Si", 0.6667, 0.1667, 0.4259], ["Si", 0.8333, 0.5, 0.4259], ["Si", 0.0, 0.8333, 0.4259], ["Si", 0.0, 0.3333, 0.4259], ["C", 1.0, 0.5, 0.4125], ["C", 0.1667, 0.8333, 0.4125], ["C", 0.0, 0.0, 0.4125], ["C", 0.1667, 0.3333, 0.4125], ["C", 0.3333, 0.6667, 0.4125], ["C", 0.3333, 0.1667, 0.4125], ["C", 0.5, 0.5, 0.4125], ["C", 0.6667, 0.8333, 0.4125], ["C", 0.5, 1.0, 0.4125], ["C", 0.6667, 0.3333, 0.4125], ["C", 0.8333, 0.6667, 0.4125], ["C", 0.8333, 0.1667, 0.4125], ["Si", 1.0, 0.5, 0.3719], ["Si", 0.1667, 0.8333, 0.3719], ["Si", 0.0, 0.0, 0.3719], ["Si", 0.1667, 0.3333, 0.3719], ["Si", 0.3333, 0.6667, 0.3719], ["Si", 0.3333, 0.1667, 0.3719], ["Si", 0.5, 0.5, 0.3719], ["Si", 0.6667, 0.8333, 0.3719], ["Si", 0.5, 1.0, 0.3719], ["Si", 0.6667, 0.3333, 0.3719], ["Si", 0.8333, 0.6667, 0.3719], ["Si", 0.8333, 0.1667, 0.3719], ["C", 0.1667, 0.6667, 0.3583], ["C", 0.3333, 0.0, 0.3583], ["C", 0.1667, 0.1667, 0.3583], ["C", 0.3333, 0.5, 0.3583], ["C", 0.5, 0.8333, 0.3583], ["C", 0.5, 0.3333, 0.3583], ["C", 0.6667, 0.6667, 0.3583], ["C", 0.8333, 0.0, 0.3583], ["C", 0.6667, 0.1667, 0.3583], ["C", 0.8333, 0.5, 0.3583], ["C", 0.0, 0.8333, 0.3583], ["C", 0.0, 0.3333, 0.3583], ["H", 0.1667, 0.6667, 0.3354], ["H", 0.3333, 0.0, 0.3354], ["H", 0.1667, 0.1667, 0.3354], ["H", 0.3333, 0.5, 0.3354], ["H", 0.5, 0.8333, 0.3354], ["H", 0.5, 0.3333, 0.3354], ["H", 0.6667, 0.6667, 0.3354], ["H", 0.8333, 0.0, 0.3354], ["H", 0.6667, 0.1667, 0.3354], ["H", 0.8333, 0.5, 0.3354], ["H", 0.0, 0.8333, 0.3354], ["H", 0.0, 0.3333, 0.3354], ["Si", 0.9963, 0.4988, 0.0013], ["Si", 0.1665, 0.8368, 0.0005], ["Si", 0.993, 0.0043, 0.9976], ["Si", 0.1651, 0.3391, 0.0014], ["Si", 0.333, 0.6726, 0.0044], ["Si", 0.3262, 0.1708, 0.9955], ["Si", 0.4956, 0.5096, 0.9982], ["Si", 0.6667, 0.838, 0.0], ["Si", 0.499, 0.0027, 0.0021], ["Si", 0.6685, 0.3365, 0.9992], ["Si", 0.8367, 0.67, 0.9986], ["Si", 0.8318, 0.1666, 0.0012], ["C", 0.1628, 0.668, 0.0142], ["C", 0.3318, 0.0071, 0.0127], ["C", 0.1646, 0.17, 0.012], ["C", 0.3324, 0.5048, 0.015], ["C", 0.4996, 0.8369, 0.0152], ["C", 0.4975, 0.3377, 0.0093], ["C", 0.6666, 0.6685, 0.0121], ["C", 0.8307, 0.0023, 0.0144], ["C", 0.6651, 0.1693, 0.0138], ["C", 0.8316, 0.5019, 0.0139], ["C", 0.0006, 0.8385, 0.0123], ["C", 0.9979, 0.334, 0.0147], ["Si", 0.1654, 0.6666, 0.0547], ["Si", 0.3326, 0.0023, 0.0537], ["Si", 0.1664, 0.1665, 0.0531], ["Si", 0.3337, 0.5007, 0.0549], ["Si", 0.5005, 0.8341, 0.055], ["Si", 0.4992, 0.3339, 0.0526], ["Si", 0.6668, 0.6666, 0.0533], ["Si", 0.8332, 0.0004, 0.0542], ["Si", 0.6665, 0.1671, 0.0543], ["Si", 0.8328, 0.5004, 0.0541], ["Si", 0.9999, 0.8345, 0.0533], ["Si", 0.9995, 0.3329, 0.0546], ["C", 0.1667, 0.5, 0.0674], ["C", 0.3333, 0.8333, 0.0674], ["C", 0.1667, 1.0, 0.0674], ["C", 0.3333, 0.3333, 0.0674], ["C", 0.5, 0.6667, 0.0674], ["C", 0.5, 0.1667, 0.0674], ["C", 0.6667, 0.5, 0.0674], ["C", 0.8333, 0.8333, 0.0674], ["C", 0.6667, 1.0, 0.0674], ["C", 0.8333, 0.3333, 0.0674], ["C", 0.0, 0.6667, 0.0674], ["C", 0.0, 0.1667, 0.0674], ["Si", 0.1667, 0.5, 0.108], ["Si", 0.3333, 0.8333, 0.108], ["Si", 0.1667, 1.0, 0.108], ["Si", 0.3333, 0.3333, 0.108], ["Si", 0.5, 0.6667, 0.108], ["Si", 0.5, 0.1667, 0.108], ["Si", 0.6667, 0.5, 0.108], ["Si", 0.8333, 0.8333, 0.108], ["Si", 0.6667, 1.0, 0.108], ["Si", 0.8333, 0.3333, 0.108], ["Si", 0.0, 0.6667, 0.108], ["Si", 0.0, 0.1667, 0.108], ["C", 0.1667, 0.6667, 0.1216], ["C", 0.3333, 0.0, 0.1216], ["C", 0.1667, 0.1667, 0.1216], ["C", 0.3333, 0.5, 0.1216], ["C", 0.5, 0.8333, 0.1216], ["C", 0.5, 0.3333, 0.1216], ["C", 0.6667, 0.6667, 0.1216], ["C", 0.8333, 0.0, 0.1216], ["C", 0.6667, 0.1667, 0.1216], ["C", 0.8333, 0.5, 0.1216], ["C", 0.0, 0.8333, 0.1216], ["C", 0.0, 0.3333, 0.1216], ["Si", 0.1667, 0.6667, 0.1621], ["Si", 0.3333, 0.0, 0.1621], ["Si", 0.1667, 0.1667, 0.1621], ["Si", 0.3333, 0.5, 0.1621], ["Si", 0.5, 0.8333, 0.1621], ["Si", 0.5, 0.3333, 0.1621], ["Si", 0.6667, 0.6667, 0.1621], ["Si", 0.8333, 0.0, 0.1621], ["Si", 0.6667, 0.1667, 0.1621], ["Si", 0.8333, 0.5, 0.1621], ["Si", 0.0, 0.8333, 0.1621], ["Si", 0.0, 0.3333, 0.1621], ["C", 1.0, 0.5, 0.1754], ["C", 0.1667, 0.8333, 0.1754], ["C", 0.0, 0.0, 0.1754], ["C", 0.1667, 0.3333, 0.1754], ["C", 0.3333, 0.6667, 0.1754], ["C", 0.3333, 0.1667, 0.1754], ["C", 0.5, 0.5, 0.1754], ["C", 0.6667, 0.8333, 0.1754], ["C", 0.5, 1.0, 0.1754], ["C", 0.6667, 0.3333, 0.1754], ["C", 0.8333, 0.6667, 0.1754], ["C", 0.8333, 0.1667, 0.1754], ["Si", 1.0, 0.5, 0.2161], ["Si", 0.1667, 0.8333, 0.2161], ["Si", 0.0, 0.0, 0.2161], ["Si", 0.1667, 0.3333, 0.2161], ["Si", 0.3333, 0.6667, 0.2161], ["Si", 0.3333, 0.1667, 0.2161], ["Si", 0.5, 0.5, 0.2161], ["Si", 0.6667, 0.8333, 0.2161], ["Si", 0.5, 1.0, 0.2161], ["Si", 0.6667, 0.3333, 0.2161], ["Si", 0.8333, 0.6667, 0.2161], ["Si", 0.8333, 0.1667, 0.2161], ["C", 0.1667, 0.6667, 0.2296], ["C", 0.3333, 0.0, 0.2296], ["C", 0.1667, 0.1667, 0.2296], ["C", 0.3333, 0.5, 0.2296], ["C", 0.5, 0.8333, 0.2296], ["C", 0.5, 0.3333, 0.2296], ["C", 0.6667, 0.6667, 0.2296], ["C", 0.8333, 0.0, 0.2296], ["C", 0.6667, 0.1667, 0.2296], ["C", 0.8333, 0.5, 0.2296], ["C", 0.0, 0.8333, 0.2296], ["C", 0.0, 0.3333, 0.2296], ["H", 0.1667, 0.6667, 0.2526], ["H", 0.3333, 0.0, 0.2526], ["H", 0.1667, 0.1667, 0.2526], ["H", 0.3333, 0.5, 0.2526], ["H", 0.5, 0.8333, 0.2526], ["H", 0.5, 0.3333, 0.2526], ["H", 0.6667, 0.6667, 0.2526], ["H", 0.8333, 0.0, 0.2526], ["H", 0.6667, 0.1667, 0.2526], ["H", 0.8333, 0.5, 0.2526], ["H", 0.0, 0.8333, 0.2526], ["H", 0.0, 0.3333, 0.2526], ["O", 0.0303, 0.5353, 0.6239], ["O", 0.7214, 0.1342, 0.7702], ["O", 0.1312, 0.249, 0.797], ["O", 0.8092, 0.0419, 0.8177], ["O", 0.3372, 0.698, 0.8772], ["Sc", 0.0547, 0.7252, 0.7055], ["O", 0.4659, 0.1058, 0.6865], ["O", 0.763, 0.0704, 0.674], ["O", 0.1868, 0.7107, 0.6706], ["O", 0.6248, 0.0952, 0.9062], ["O", 0.4835, 0.9785, 0.967], ["Sc", 0.9059, 0.1578, 0.7832], ["O", 0.1739, 0.823, 0.6215], ["O", 0.8634, 0.3289, 0.9184], ["Sc", 0.3954, 0.6208, 0.7975], ["O", 0.115, 0.866, 0.8369], ["Si", 0.9138, 0.191, 0.66], ["Si", 0.9537, 0.337, 0.7167], ["Si", 0.5154, 0.7291, 0.8828], ["O", 0.4243, 0.3593, 0.9162], ["Sc", 0.4875, 0.6807, 0.646], ["O", 0.3418, 0.5814, 0.7116], ["O", 0.2773, 0.4894, 0.8283], ["O", 0.8009, 0.2449, 0.8637], ["O", 0.1058, 0.2459, 0.8575], ["O", 0.9817, 0.4751, 0.9663], ["O", 0.7016, 0.5499, 0.9213], ["O", 0.0408, 0.1544, 0.6639], ["Si", 0.582, 0.4649, 0.7903], ["Si", 0.9093, 0.3887, 0.8452], ["O", 0.4382, 0.471, 0.7792], ["O", 0.3772, 0.1016, 0.9103], ["Si", 0.3983, 0.8225, 0.8513], ["Si", 0.4512, 0.0108, 0.9005], ["O", 0.2587, 0.5291, 0.9206], ["O", 0.0549, 0.5165, 0.7222], ["Si", 0.767, 0.7096, 0.7096], ["O", 0.6961, 0.3319, 0.9642], ["O", 0.8133, 0.6353, 0.684], ["Sc", 0.2414, 0.3267, 0.7585], ["O", 0.1881, 0.3165, 0.6229], ["O", 0.5153, 0.5232, 0.6222], ["O", 0.2776, 0.1544, 0.7552], ["Si", 0.0405, 0.1216, 0.8822], ["Si", 0.4056, 0.1448, 0.7724], ["O", 0.8573, 0.6673, 0.9646], ["O", 0.9087, 0.7566, 0.7301], ["O", 0.8945, 0.1137, 0.8992], ["O", 0.1952, 0.8298, 0.9657], ["O", 0.3619, 0.3556, 0.7187], ["Si", 0.311, 0.5162, 0.9511], ["Si", 0.1686, 0.169, 0.6409], ["Sc", 0.7998, 0.9304, 0.934], ["Si", 0.8417, 0.3322, 0.9525], ["O", 0.9642, 0.3301, 0.6817], ["Si", 0.9528, 0.8339, 0.8461], ["O", 0.3103, 0.1723, 0.9598], ["O", 0.9849, 0.3427, 0.8198], ["O", 0.6453, 0.3433, 0.6264], ["Sc", 0.132, 0.5963, 0.9002], ["O", 0.0869, 0.7725, 0.7848], ["O", 0.7336, 0.5697, 0.7752], ["Sc", 0.4623, 0.1597, 0.6459], ["O", 0.6254, 0.4137, 0.8737], ["O", 0.3068, 0.7891, 0.8215], ["O", 0.2588, 0.7628, 0.7291], ["Sc", 0.902, 0.7638, 0.7734], ["O", 0.1808, 0.3738, 0.9668], ["O", 0.8576, 0.9399, 0.772], ["O", 0.5252, 0.2912, 0.7881], ["Sc", 0.3174, 0.1442, 0.7069], ["Si", 0.7923, 0.192, 0.8957], ["Si", 0.2298, 0.6007, 0.7329], ["O", 0.3323, 0.6818, 0.9668], ["O", 0.6503, 0.822, 0.6238], ["Si", 0.7621, 0.8914, 0.8024], ["O", 0.1936, 0.9278, 0.7022], ["Si", 0.667, 0.9328, 0.6932], ["O", 0.3178, 0.168, 0.6188], ["O", 0.9958, 0.6479, 0.9177], ["O", 0.2864, 0.1865, 0.6665], ["Si", 0.8682, 0.6755, 0.929], ["O", 0.6618, 0.8439, 0.9661], ["O", 0.3122, 0.6712, 0.6232], ["O", 0.5125, 0.8271, 0.6774], ["O", 0.6088, 0.8327, 0.9078], ["O", 0.845, 0.6743, 0.8598], ["O", 0.8601, 0.8218, 0.8171], ["O", 0.867, 0.2002, 0.6267], ["O", 0.8329, 0.1846, 0.9658], ["Si", 0.7211, 0.5152, 0.8471], ["O", 0.7566, 0.8517, 0.7001], ["Si", 0.2058, 0.8614, 0.8086], ["O", 0.157, 0.1507, 0.908], ["Si", 0.31, 0.1933, 0.9244], ["O", 0.8099, 0.4474, 0.8314], ["O", 0.6049, 0.9851, 0.7206], ["Si", 0.4551, 0.5199, 0.7074], ["O", 0.6096, 0.6053, 0.7247], ["O", 0.5122, 0.5475, 0.6743], ["O", 0.4874, 0.0154, 0.6241], ["O", 0.4165, 0.9671, 0.8669], ["O", 0.8294, 0.6664, 0.6226], ["Sc", 0.3729, 0.8935, 0.6957], ["Si", 0.1684, 0.6832, 0.6367], ["O", 0.7807, 0.2753, 0.7228], ["Si", 0.5689, 0.4776, 0.8994], ["O", 0.0249, 0.2703, 0.7391], ["Si", 0.3426, 0.8408, 0.9535], ["O", 0.9806, 0.9664, 0.8668], ["O", 0.548, 0.8143, 0.8508], ["O", 0.2482, 0.5458, 0.7639], ["O", 0.9716, 0.0091, 0.9642], ["O", 0.5208, 0.5816, 0.8828], ["O", 0.3336, 0.0164, 0.7963], ["O", 0.0342, 0.5018, 0.8658], ["O", 0.6065, 0.514, 0.8242], ["O", 0.3557, 0.8575, 0.9195], ["Sc", 0.6841, 0.5353, 0.6482], ["O", 0.4601, 0.5266, 0.9638], ["Si", 0.6538, 0.1344, 0.7402], ["Si", 0.1353, 0.3342, 0.8268], ["O", 0.047, 0.0222, 0.6222], ["O", 0.5972, 0.7735, 0.7962], ["O", 0.8846, 0.8249, 0.9186], ["O", 0.4932, 0.1221, 0.745]]}, "structure_after_r2scan": {"lattice_angstrom": [[9.228, 5.328, 0.0], [-9.228, 5.328, 0.0], [0.0, 0.0, 46.611]], "sites_fractional": [["Si", 0.0031, 0.5033, 0.5884], ["Si", 0.1683, 0.8349, 0.5866], ["Si", 0.0079, 0.002, 0.588], ["Si", 0.1723, 0.331, 0.5883], ["Si", 0.3311, 0.668, 0.586], ["Si", 0.3313, 0.1674, 0.5843], ["Si", 0.5046, 0.5038, 0.5869], ["Si", 0.6657, 0.8316, 0.5892], ["Si", 0.499, 0.0021, 0.5891], ["Si", 0.6643, 0.334, 0.5899], ["Si", 0.8341, 0.6685, 0.5879], ["Si", 0.8405, 0.1715, 0.5914], ["C", 0.1664, 0.6673, 0.5732], ["C", 0.3343, 0.0006, 0.5735], ["C", 0.1665, 0.1677, 0.5721], ["C", 0.335, 0.5019, 0.5749], ["C", 0.5001, 0.8354, 0.5751], ["C", 0.502, 0.3352, 0.574], ["C", 0.6695, 0.6696, 0.5736], ["C", 0.8358, 0.0018, 0.5772], ["C", 0.6707, 0.169, 0.577], ["C", 0.8335, 0.4987, 0.5758], ["C", 0.0012, 0.8335, 0.5744], ["C", 0.0045, 0.3359, 0.5763], ["Si", 0.1664, 0.6665, 0.5333], ["Si", 0.3334, 0.9995, 0.5335], ["Si", 0.166, 0.1667, 0.533], ["Si", 0.3334, 0.5, 0.534], ["Si", 0.5001, 0.8339, 0.5343], ["Si", 0.5011, 0.3341, 0.5337], ["Si", 0.6673, 0.6675, 0.5338], ["Si", 0.8336, 0.0004, 0.5351], ["Si", 0.6679, 0.1673, 0.5351], ["Si", 0.8328, 0.4989, 0.5346], ["Si", 0.9999, 0.8334, 0.5339], ["Si", 0.0005, 0.3334, 0.5348], ["C", 0.1667, 0.5, 0.5205], ["C", 0.3333, 0.8333, 0.5205], ["C", 0.1667, 1.0, 0.5205], ["C", 0.3333, 0.3333, 0.5205], ["C", 0.5, 0.6667, 0.5205], ["C", 0.5, 0.1667, 0.5205], ["C", 0.6667, 0.5, 0.5205], ["C", 0.8333, 0.8333, 0.5205], ["C", 0.6667, 1.0, 0.5205], ["C", 0.8333, 0.3333, 0.5205], ["C", 0.0, 0.6667, 0.5205], ["C", 0.0, 0.1667, 0.5205], ["Si", 0.1667, 0.5, 0.4799], ["Si", 0.3333, 0.8333, 0.4799], ["Si", 0.1667, 1.0, 0.4799], ["Si", 0.3333, 0.3333, 0.4799], ["Si", 0.5, 0.6667, 0.4799], ["Si", 0.5, 0.1667, 0.4799], ["Si", 0.6667, 0.5, 0.4799], ["Si", 0.8333, 0.8333, 0.4799], ["Si", 0.6667, 1.0, 0.4799], ["Si", 0.8333, 0.3333, 0.4799], ["Si", 0.0, 0.6667, 0.4799], ["Si", 0.0, 0.1667, 0.4799], ["C", 0.1667, 0.6667, 0.4664], ["C", 0.3333, 0.0, 0.4664], ["C", 0.1667, 0.1667, 0.4664], ["C", 0.3333, 0.5, 0.4664], ["C", 0.5, 0.8333, 0.4664], ["C", 0.5, 0.3333, 0.4664], ["C", 0.6667, 0.6667, 0.4664], ["C", 0.8333, 0.0, 0.4664], ["C", 0.6667, 0.1667, 0.4664], ["C", 0.8333, 0.5, 0.4664], ["C", 0.0, 0.8333, 0.4664], ["C", 0.0, 0.3333, 0.4664], ["Si", 0.1667, 0.6667, 0.4259], ["Si", 0.3333, 0.0, 0.4259], ["Si", 0.1667, 0.1667, 0.4259], ["Si", 0.3333, 0.5, 0.4259], ["Si", 0.5, 0.8333, 0.4259], ["Si", 0.5, 0.3333, 0.4259], ["Si", 0.6667, 0.6667, 0.4259], ["Si", 0.8333, 0.0, 0.4259], ["Si", 0.6667, 0.1667, 0.4259], ["Si", 0.8333, 0.5, 0.4259], ["Si", 0.0, 0.8333, 0.4259], ["Si", 0.0, 0.3333, 0.4259], ["C", 1.0, 0.5, 0.4125], ["C", 0.1667, 0.8333, 0.4125], ["C", 0.0, 0.0, 0.4125], ["C", 0.1667, 0.3333, 0.4125], ["C", 0.3333, 0.6667, 0.4125], ["C", 0.3333, 0.1667, 0.4125], ["C", 0.5, 0.5, 0.4125], ["C", 0.6667, 0.8333, 0.4125], ["C", 0.5, 1.0, 0.4125], ["C", 0.6667, 0.3333, 0.4125], ["C", 0.8333, 0.6667, 0.4125], ["C", 0.8333, 0.1667, 0.4125], ["Si", 1.0, 0.5, 0.3719], ["Si", 0.1667, 0.8333, 0.3719], ["Si", 0.0, 0.0, 0.3719], ["Si", 0.1667, 0.3333, 0.3719], ["Si", 0.3333, 0.6667, 0.3719], ["Si", 0.3333, 0.1667, 0.3719], ["Si", 0.5, 0.5, 0.3719], ["Si", 0.6667, 0.8333, 0.3719], ["Si", 0.5, 1.0, 0.3719], ["Si", 0.6667, 0.3333, 0.3719], ["Si", 0.8333, 0.6667, 0.3719], ["Si", 0.8333, 0.1667, 0.3719], ["C", 0.1667, 0.6667, 0.3583], ["C", 0.3333, 0.0, 0.3583], ["C", 0.1667, 0.1667, 0.3583], ["C", 0.3333, 0.5, 0.3583], ["C", 0.5, 0.8333, 0.3583], ["C", 0.5, 0.3333, 0.3583], ["C", 0.6667, 0.6667, 0.3583], ["C", 0.8333, 0.0, 0.3583], ["C", 0.6667, 0.1667, 0.3583], ["C", 0.8333, 0.5, 0.3583], ["C", 0.0, 0.8333, 0.3583], ["C", 0.0, 0.3333, 0.3583], ["H", 0.1667, 0.6667, 0.3354], ["H", 0.3333, 0.0, 0.3354], ["H", 0.1667, 0.1667, 0.3354], ["H", 0.3333, 0.5, 0.3354], ["H", 0.5, 0.8333, 0.3354], ["H", 0.5, 0.3333, 0.3354], ["H", 0.6667, 0.6667, 0.3354], ["H", 0.8333, 0.0, 0.3354], ["H", 0.6667, 0.1667, 0.3354], ["H", 0.8333, 0.5, 0.3354], ["H", 0.0, 0.8333, 0.3354], ["H", 0.0, 0.3333, 0.3354], ["Si", 0.9955, 0.4939, 0.001], ["Si", 0.1662, 0.8321, 0.0003], ["Si", 0.9923, 0.9989, 0.9975], ["Si", 0.1644, 0.3342, 0.0015], ["Si", 0.3321, 0.6673, 0.0044], ["Si", 0.326, 0.1649, 0.9958], ["Si", 0.4958, 0.5043, 0.9984], ["Si", 0.6657, 0.8329, 0.9999], ["Si", 0.4981, 0.9978, 0.0017], ["Si", 0.6682, 0.3318, 0.9989], ["Si", 0.8362, 0.665, 0.9986], ["Si", 0.8312, 0.1621, 0.0015], ["C", 0.1622, 0.6634, 0.014], ["C", 0.3314, 0.0027, 0.0127], ["C", 0.1641, 0.1655, 0.0118], ["C", 0.3323, 0.5006, 0.0149], ["C", 0.4988, 0.8326, 0.015], ["C", 0.4974, 0.3331, 0.0092], ["C", 0.6667, 0.6645, 0.0121], ["C", 0.8303, 0.998, 0.0143], ["C", 0.6639, 0.1648, 0.0137], ["C", 0.8312, 0.498, 0.0137], ["C", 0.0002, 0.834, 0.0121], ["C", 0.9976, 0.3302, 0.0147], ["Si", 0.1649, 0.6657, 0.0545], ["Si", 0.3325, 0.0014, 0.0536], ["Si", 0.166, 0.1656, 0.0531], ["Si", 0.3336, 0.5001, 0.0548], ["Si", 0.5005, 0.8334, 0.0548], ["Si", 0.4995, 0.3332, 0.0526], ["Si", 0.6668, 0.6658, 0.0532], ["Si", 0.8331, 0.9996, 0.0541], ["Si", 0.6661, 0.1662, 0.0541], ["Si", 0.8326, 0.4995, 0.0539], ["Si", 0.0001, 0.8338, 0.0532], ["Si", 0.9995, 0.3323, 0.0546], ["C", 0.1667, 0.5, 0.0674], ["C", 0.3333, 0.8333, 0.0674], ["C", 0.1667, 1.0, 0.0674], ["C", 0.3333, 0.3333, 0.0674], ["C", 0.5, 0.6667, 0.0674], ["C", 0.5, 0.1667, 0.0674], ["C", 0.6667, 0.5, 0.0674], ["C", 0.8333, 0.8333, 0.0674], ["C", 0.6667, 1.0, 0.0674], ["C", 0.8333, 0.3333, 0.0674], ["C", 0.0, 0.6667, 0.0674], ["C", 0.0, 0.1667, 0.0674], ["Si", 0.1667, 0.5, 0.108], ["Si", 0.3333, 0.8333, 0.108], ["Si", 0.1667, 1.0, 0.108], ["Si", 0.3333, 0.3333, 0.108], ["Si", 0.5, 0.6667, 0.108], ["Si", 0.5, 0.1667, 0.108], ["Si", 0.6667, 0.5, 0.108], ["Si", 0.8333, 0.8333, 0.108], ["Si", 0.6667, 1.0, 0.108], ["Si", 0.8333, 0.3333, 0.108], ["Si", 0.0, 0.6667, 0.108], ["Si", 0.0, 0.1667, 0.108], ["C", 0.1667, 0.6667, 0.1216], ["C", 0.3333, 0.0, 0.1216], ["C", 0.1667, 0.1667, 0.1216], ["C", 0.3333, 0.5, 0.1216], ["C", 0.5, 0.8333, 0.1216], ["C", 0.5, 0.3333, 0.1216], ["C", 0.6667, 0.6667, 0.1216], ["C", 0.8333, 0.0, 0.1216], ["C", 0.6667, 0.1667, 0.1216], ["C", 0.8333, 0.5, 0.1216], ["C", 0.0, 0.8333, 0.1216], ["C", 0.0, 0.3333, 0.1216], ["Si", 0.1667, 0.6667, 0.1621], ["Si", 0.3333, 0.0, 0.1621], ["Si", 0.1667, 0.1667, 0.1621], ["Si", 0.3333, 0.5, 0.1621], ["Si", 0.5, 0.8333, 0.1621], ["Si", 0.5, 0.3333, 0.1621], ["Si", 0.6667, 0.6667, 0.1621], ["Si", 0.8333, 0.0, 0.1621], ["Si", 0.6667, 0.1667, 0.1621], ["Si", 0.8333, 0.5, 0.1621], ["Si", 0.0, 0.8333, 0.1621], ["Si", 0.0, 0.3333, 0.1621], ["C", 1.0, 0.5, 0.1754], ["C", 0.1667, 0.8333, 0.1754], ["C", 0.0, 0.0, 0.1754], ["C", 0.1667, 0.3333, 0.1754], ["C", 0.3333, 0.6667, 0.1754], ["C", 0.3333, 0.1667, 0.1754], ["C", 0.5, 0.5, 0.1754], ["C", 0.6667, 0.8333, 0.1754], ["C", 0.5, 1.0, 0.1754], ["C", 0.6667, 0.3333, 0.1754], ["C", 0.8333, 0.6667, 0.1754], ["C", 0.8333, 0.1667, 0.1754], ["Si", 1.0, 0.5, 0.2161], ["Si", 0.1667, 0.8333, 0.2161], ["Si", 0.0, 0.0, 0.2161], ["Si", 0.1667, 0.3333, 0.2161], ["Si", 0.3333, 0.6667, 0.2161], ["Si", 0.3333, 0.1667, 0.2161], ["Si", 0.5, 0.5, 0.2161], ["Si", 0.6667, 0.8333, 0.2161], ["Si", 0.5, 1.0, 0.2161], ["Si", 0.6667, 0.3333, 0.2161], ["Si", 0.8333, 0.6667, 0.2161], ["Si", 0.8333, 0.1667, 0.2161], ["C", 0.1667, 0.6667, 0.2296], ["C", 0.3333, 0.0, 0.2296], ["C", 0.1667, 0.1667, 0.2296], ["C", 0.3333, 0.5, 0.2296], ["C", 0.5, 0.8333, 0.2296], ["C", 0.5, 0.3333, 0.2296], ["C", 0.6667, 0.6667, 0.2296], ["C", 0.8333, 0.0, 0.2296], ["C", 0.6667, 0.1667, 0.2296], ["C", 0.8333, 0.5, 0.2296], ["C", 0.0, 0.8333, 0.2296], ["C", 0.0, 0.3333, 0.2296], ["H", 0.1667, 0.6667, 0.2526], ["H", 0.3333, 0.0, 0.2526], ["H", 0.1667, 0.1667, 0.2526], ["H", 0.3333, 0.5, 0.2526], ["H", 0.5, 0.8333, 0.2526], ["H", 0.5, 0.3333, 0.2526], ["H", 0.6667, 0.6667, 0.2526], ["H", 0.8333, 0.0, 0.2526], ["H", 0.6667, 0.1667, 0.2526], ["H", 0.8333, 0.5, 0.2526], ["H", 0.0, 0.8333, 0.2526], ["H", 0.0, 0.3333, 0.2526], ["O", 0.0277, 0.5308, 0.6239], ["O", 0.7215, 0.1001, 0.7707], ["O", 0.1335, 0.2271, 0.7971], ["O", 0.8151, 0.017, 0.8181], ["O", 0.337, 0.6778, 0.8769], ["Sc", 0.0571, 0.7069, 0.7062], ["O", 0.4595, 0.0897, 0.6867], ["O", 0.7595, 0.0503, 0.673], ["O", 0.185, 0.6989, 0.6706], ["O", 0.6266, 0.0743, 0.9063], ["O", 0.481, 0.9709, 0.9666], ["Sc", 0.9095, 0.1317, 0.7834], ["O", 0.1739, 0.8182, 0.6218], ["O", 0.8621, 0.3122, 0.9183], ["Sc", 0.3993, 0.5974, 0.798], ["O", 0.1134, 0.8378, 0.8374], ["Si", 0.9082, 0.1789, 0.6597], ["Si", 0.9503, 0.3167, 0.7177], ["Si", 0.5145, 0.7068, 0.8827], ["O", 0.4257, 0.3413, 0.9162], ["Sc", 0.4815, 0.6647, 0.6454], ["O", 0.3367, 0.5601, 0.7109], ["O", 0.279, 0.466, 0.8285], ["O", 0.8023, 0.2214, 0.8638], ["O", 0.1064, 0.2216, 0.8575], ["O", 0.9801, 0.4668, 0.9659], ["O", 0.704, 0.5324, 0.9208], ["O", 0.0401, 0.1499, 0.6635], ["Si", 0.5822, 0.4381, 0.7905], ["Si", 0.9113, 0.3659, 0.8456], ["O", 0.4391, 0.4461, 0.7797], ["O", 0.3814, 0.085, 0.9107], ["Si", 0.4002, 0.8032, 0.8514], ["Si", 0.4528, 0.9922, 0.9006], ["O", 0.2631, 0.5169, 0.9204], ["O", 0.0536, 0.4958, 0.7233], ["Si", 0.7658, 0.6914, 0.7095], ["O", 0.6962, 0.3244, 0.9639], ["O", 0.8087, 0.616, 0.6838], ["Sc", 0.2451, 0.3077, 0.7585], ["O", 0.1879, 0.312, 0.6229], ["O", 0.5146, 0.5158, 0.6218], ["O", 0.2806, 0.1352, 0.7549], ["Si", 0.041, 0.0983, 0.8824], ["Si", 0.4035, 0.1194, 0.7727], ["O", 0.855, 0.6584, 0.9644], ["O", 0.906, 0.7346, 0.7302], ["O", 0.897, 0.0952, 0.8994], ["O", 0.195, 0.8233, 0.9653], ["O", 0.3633, 0.3392, 0.7187], ["Si", 0.3127, 0.5079, 0.9514], ["Si", 0.167, 0.1626, 0.6406], ["Sc", 0.7987, 0.9131, 0.9344], ["Si", 0.8409, 0.3227, 0.9524], ["O", 0.9523, 0.3127, 0.6826], ["Si", 0.9525, 0.8084, 0.8467], ["O", 0.3097, 0.1591, 0.9599], ["O", 0.987, 0.3203, 0.8202], ["O", 0.6425, 0.3353, 0.626], ["Sc", 0.1326, 0.5793, 0.9006], ["O", 0.0867, 0.7452, 0.785], ["O", 0.732, 0.5399, 0.7746], ["Sc", 0.4598, 0.1502, 0.6459], ["O", 0.6247, 0.3896, 0.874], ["O", 0.3085, 0.7683, 0.8216], ["O", 0.2582, 0.7419, 0.7294], ["Sc", 0.9007, 0.7351, 0.7736], ["O", 0.1806, 0.3676, 0.9669], ["O", 0.8614, 0.9141, 0.7726], ["O", 0.5248, 0.2646, 0.7885], ["Sc", 0.3088, 0.1247, 0.7065], ["Si", 0.7943, 0.1731, 0.8962], ["Si", 0.2291, 0.5797, 0.7332], ["O", 0.3304, 0.6728, 0.9665], ["O", 0.6417, 0.8117, 0.6237], ["Si", 0.7654, 0.866, 0.8029], ["O", 0.1925, 0.9089, 0.7042], ["Si", 0.6665, 0.9135, 0.6926], ["O", 0.3189, 0.1664, 0.6191], ["O", 0.9968, 0.6331, 0.9179], ["O", 0.2773, 0.1676, 0.6667], ["Si", 0.8688, 0.6611, 0.929], ["O", 0.659, 0.8347, 0.966], ["O", 0.3101, 0.6651, 0.623], ["O", 0.5095, 0.8083, 0.6778], ["O", 0.6082, 0.8113, 0.9074], ["O", 0.8445, 0.6493, 0.8603], ["O", 0.8605, 0.7938, 0.8174], ["O", 0.864, 0.194, 0.6267], ["O", 0.8325, 0.1767, 0.966], ["Si", 0.7218, 0.4904, 0.8474], ["O", 0.7591, 0.8358, 0.6997], ["Si", 0.2042, 0.8356, 0.8089], ["O", 0.1591, 0.1286, 0.9077], ["Si", 0.3121, 0.1758, 0.9246], ["O", 0.8114, 0.4238, 0.8316], ["O", 0.6056, 0.9663, 0.7201], ["Si", 0.4542, 0.5034, 0.707], ["O", 0.6074, 0.5913, 0.7247], ["O", 0.5101, 0.5309, 0.6741], ["O", 0.4864, 0.0109, 0.6237], ["O", 0.4194, 0.9485, 0.8669], ["O", 0.8278, 0.6631, 0.6225], ["Sc", 0.3752, 0.88, 0.697], ["Si", 0.1669, 0.677, 0.6366], ["O", 0.7781, 0.2549, 0.725], ["Si", 0.5701, 0.4577, 0.8992], ["O", 0.0241, 0.2489, 0.7391], ["Si", 0.3411, 0.8313, 0.9535], ["O", 0.9812, 0.9437, 0.8665], ["O", 0.5479, 0.7919, 0.8504], ["O", 0.2531, 0.5256, 0.7639], ["O", 0.9697, 0.9985, 0.9639], ["O", 0.5223, 0.5606, 0.882], ["O", 0.3273, 0.9927, 0.7967], ["O", 0.035, 0.4796, 0.8663], ["O", 0.6087, 0.4894, 0.8242], ["O", 0.3552, 0.8394, 0.9193], ["Sc", 0.6838, 0.5268, 0.6473], ["O", 0.4611, 0.518, 0.9637], ["Si", 0.6538, 0.1091, 0.7415], ["Si", 0.1368, 0.311, 0.827], ["O", 0.0465, 0.0168, 0.6219], ["O", 0.6013, 0.7487, 0.7962], ["O", 0.8842, 0.8092, 0.9179], ["O", 0.4917, 0.0905, 0.7465]]}, "definitions": "The barrier for holes is the channel's valence edge less the insulator's, and that for electrons is the insulator's conduction edge less the channel's. By our own rule, the glass's valence edge passes over one filled level for every 20 anions, which in oxides usually puts it 0.2 to 0.7 eV under the highest, and with nitrogen can put it further. Its conduction edge passes over up to as many empty levels that are spread over fewer than ten atoms.", "run_times": ["r²SCAN and HSE06 on the channel's crystal (8 atoms): 8 s on 16 vCPUs (Intel Xeon).", "melt, quench and vibrations of the glass with PET-MAD, 6 runs (114 atoms): 978 to 2,525 s each on 4 vCPUs (AMD EPYC, Intel Xeon).", "r²SCAN relaxation of the glass in the DFT code, 6 runs (114 atoms): 125 to 663 s each on 16 vCPUs (AMD EPYC, Intel Xeon).", "levels of the glass in the DFT code, once with HSE06 and twice with dielectric-dependent PBE0, 6 runs (114 atoms): 268 to 544 s each on 16 vCPUs (AMD EPYC, Intel Xeon).", "melt and quench of the insulator on the channel with PET-MAD, 10 runs (294 atoms): 718 to 2,287 s each on 16 vCPUs (AMD EPYC, Intel Xeon).", "r²SCAN relaxation of the stack in the DFT code, 10 runs (390 atoms): 190 to 456 s each on 16 vCPUs (AMD EPYC, Intel Xeon)."]}